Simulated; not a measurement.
{"formula": "Sr2Ag2TeSF2", "space_group": "P4mm", "property": "relaxed structure and formation energy", "method": {"name": "r²SCAN", "program": "dft", "known_error": "On compounds other than oxides and halides in our tests, it missed measured formation enthalpies by 0.06 eV per atom and volumes by 1.6% on average. Its competing phases and elements may have used any of our builds. Put on one zero, their energies agreed within 0.13 meV per atom in nine of ten, but about one magnetic run in fifty ended in another state."}, "notes": ["A learned potential took the relaxation's first steps, and DFT finished it. No distortion of lower symmetry was looked for, except any that an order of spins or orbitals brings, so the crystal may be unstable against one.", "The values with spin–orbit coupling rest on a further run, with no atom moved. All the others leave it out.", "The hull is built from a list of measured and predicted phases of these elements, in the same method. Most of those were relaxed by a learned potential and then loosely by DFT, which in a few left the potential's cell as it was.", "In our tests the cohesive energies of 22 transition metals missed by 0.4 eV per atom on average, and a compound carries its elements' errors in proportion.", "A label such as Sr1 counts that element's sites, in the structure's order.", "Our list of phases has no other structure of this formula, so none was compared.", "r²SCAN puts Cu's and Ag's filled d levels too high, so such a compound's gap is typically 0.6 to 1.1 eV too narrow, and can close.", "With spin–orbit coupling a gap in r²SCAN is usually too narrow, so it needn't be nearer the real one than the gap without."], "structure": {"cell": {"a": 4.198, "c": 9.432}, "sites": [["Ag", "2c", 0.5, 0, 0], ["Sr", "1a", 0, 0, 0.32], ["Sr", "1b", 0.5, 0.5, 0.6077], ["Te", "1a", 0, 0, 0.7892], ["S", "1b", 0.5, 0.5, 0.181], ["F", "2c", 0.5, 0, 0.4672]], "relaxed_in": "r²SCAN", "before_relaxation": {"source": "a calculated one from the Open Quantum Materials Database", "space_group": "P4mm", "cell": {"a": 4.202, "c": 9.328}, "sites": [["Ag", "2c", 0.5, 0, 0], ["Sr", "1a", 0, 0, 0.3181], ["Sr", "1b", 0.5, 0.5, 0.6106], ["Te", "1a", 0, 0, 0.7887], ["S", "1b", 0.5, 0.5, 0.1803], ["F", "2c", 0.5, 0, 0.4671]]}}, "values": {"formation_energy_eV_per_atom": -2.201, "energy_above_hull_meV_per_atom": 44, "cohesive_energy_eV_per_atom": 4.24, "band_gap_eV": 1.45, "gap_is_direct": true, "least_direct_gap_eV": 1.45, "density_g_per_cm3": 5.88, "volume_Å3_per_atom": 20.77, "magnetic_order": "none", "formation_energy_with_spin_orbit_eV_per_atom": -2.199, "band_gap_with_spin_orbit_eV": 1.29, "least_direct_gap_with_spin_orbit_eV": 1.29, "dimensions_of_bonding": 3, "is_polar": true, "nearest_neighbours_Å": {"Sr–F": 2.48, "Ag–S": 2.71, "Ag–Te": 2.89}, "neighbours": {"Ag": "2 S at 2.71 Å, 2 Te at 2.89 Å and 4 Ag at 2.97 Å [AgS₂Te₂ tetrahedron, angles 93 to 116°]", "Sr1": "4 F at 2.52 Å and 4 S at 3.24 Å", "Sr2": "4 F at 2.48 Å and 4 Te at 3.43 Å [SrF₄Te₄ square antiprism]", "Te": "4 Ag at 2.89 Å and 4 Sr at 3.43 Å", "S": "4 Ag at 2.71 Å and 4 Sr at 3.24 Å", "F": "4 Sr (2 at 2.48 and 2 at 2.52 Å)"}, "shortest_distances_of_other_pairs_Å": {"Ag–Sr": 3.68}, "lowest_mixture_of_other_formulas": [{"formula": "Ag2Te", "space_group": "P2_1/c", "share_of_atoms": 0.375, "formation_energy_eV_per_atom": -0.103, "structure_is_from": "our own calculations"}, {"formula": "SrF2", "space_group": "Fm-3m", "share_of_atoms": 0.375, "formation_energy_eV_per_atom": -4.24, "structure_is_from": "the Materials Project"}, {"formula": "SrS", "space_group": "Fm-3m", "share_of_atoms": 0.25, "formation_energy_eV_per_atom": -2.464, "structure_is_from": "the Materials Project"}], "energy_above_that_mixture_meV_per_atom": 44}, "notes_on_the_results": {"notes": ["Through its 2 Te and 2 S, Ag shares edges with 4 Ag and 4 Sr, and corners with 4 Ag (Ag–Te/S–Ag 93 to 102°) and 8 Sr. Through its 4 S and 4 F, Sr1 shares faces with 4 Sr, edges with 4 Ag and 4 Sr, and corners with 8 Ag and 4 Sr. Through its 4 Te and 4 F, Sr2 shares faces with 4 Sr, edges with 4 Ag and 4 Sr, and corners with 8 Ag and 4 Sr.", "The formation energy is relative to fcc Ag, fcc Sr (ferromagnetic in r²SCAN, unlike the real metal; the moments lower that metal by about 8 meV per Sr atom), trigonal Te, orthorhombic S₈ and F₂ molecules.", "No moments survive from a start with parallel spins.", "The band gap is direct, at Γ."]}, "run_times": {"relaxation_and_ground_state": ["The learned potential PET-MAD, first guess at the structure, which DFT may not use (8 atoms): 13 s on 4 vCPUs (Intel Xeon).", "r²SCAN single point, 3 runs (8 atoms): from 8 s (75 k-points) to 13 s (256 k-points) on 4 vCPUs (AMD EPYC), summing to 32 s.", "r²SCAN relaxation (8 atoms, 64 k-points, 5 steps): 13 s on 4 vCPUs (AMD EPYC).", "r²SCAN single point with band energies, 2 runs (8 atoms, 64 k-points): 9 s (bands at 3 k-points) and 17 s (bands at 58 k-points) on 4 vCPUs (AMD EPYC).", "r²SCAN+SOC single point with band energies (8 atoms, 75 k-points, bands at 9 k-points): 19 s on 4 vCPUs (AMD EPYC).", "r²SCAN+SOC single point with band energies (8 atoms, 75 k-points, with a search for the band edges over many further k-points): 8 s on 16 vCPUs (AMD EPYC).", "Together these used 9.0 vCPU-minutes."]}}